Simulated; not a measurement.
{"formula": "Na3SbS4", "space_group": "P-42_1c", "property": "the optical frequencies, with the atoms that move in each", "method": {"name": "lattice dynamics at Γ, starting from the crystal as relaxed in B3LYP", "program": "our DFT code", "run_in": "B3LYP", "as_run": ["Our DFT code calculated the vibrations at Γ by perturbation theory in B3LYP, for the relaxed crystal. The force constants come from a coarser k-mesh than usual, and are corrected by the change that r²SCAN shows between the two."], "in_general": "The harmonic frequencies at the zone centre of the primitive cell are calculated in the ground state's own method and magnetic order, for a metal or an insulator. They leave out the longitudinal shift, anharmonicity and the rest of the zone, so they can't show that a crystal is stable. Against 15 or more crystals' measurements, r²SCAN's and HSE06's highest frequency was typically 2 or 3% off, more if soft. Our DFT code gives the force constants, or VASP the forces on displaced atoms, from which our own scripts take them. The scripts impose the crystal's symmetry and the acoustic sum rule, and find the modes."}, "notes": ["Our DFT code calculated the vibrations at Γ by perturbation theory in B3LYP, for the relaxed crystal. The force constants come from a coarser k-mesh than usual, and are corrected by the change that r²SCAN shows between the two."], "caution": "Some of these results are doubtful; see the notes after them.", "structure": {"cell": {"a": 7.524, "c": 7.675}, "sites": [["Na", "2a", 0, 0, 0], ["Na", "4d", 0, 0.5, 0.248], ["Sb", "2b", 0, 0, 0.5], ["S", "8e", 0.1782, 0.1787, 0.3177]], "relaxed_in": "B3LYP", "starting_structure": "a measured one from the Crystallography Open Database"}, "values": {"lowest_optical_vibration_at_Γ_in_cm⁻¹": -21, "highest_vibration_at_Γ_without_the_longitudinal_shift_in_cm⁻¹": 382}, "notes_on_the_results": {"notes": ["Optical vibrations at Γ in cm⁻¹, each with the element that has the largest share of its kinetic energy: 21i (×2, 68% S), 28 (93% Na), 35 (×2, 60% Na), 49 (84% Na), 50 (×2, 48% Na), 57 (50% Sb), 82 (×2, 44% Na), 87 (×2, 60% S), 110 (80% Na), 110 (91% Na), 119 (×2, 53% Na), 121 (72% Na), 129 (100% Na), 136 (×2, 49% Na), 136 (100% S), 147 (93% S), 156 (72% S), 161 (62% S), 162 (100% S), 171 (×2, 94% Na), 173 (68% S), 186 (×2, 90% Na), 195 (100% S), 206 (100% S), 231 (×2, 59% S), 243 (×2, 63% S), 353 (100% S), 355 (100% S), 367 (×2, 77% S), 371 (77% S), 378 (×2, 73% S), 382 (73% S). In a polar crystal these are the transverse frequencies.", "The lowest frequency is too near zero to tell whether the crystal would distort, since for such a vibration a real one under 32 cm⁻¹ can't be told from an imaginary one.", "By site, the lowest vibration's kinetic energy is 68% S and 26% Na1.", "With an imaginary vibration, no element's frequency in step with its copies is given, nor the root mean square of all."], "on_the_method": {"caveats": ["The lowest frequency is too near zero to tell whether the crystal would distort, since for such a vibration a real one under 32 cm⁻¹ can't be told from an imaginary one."]}}, "run_times": {"this_calculation": ["Our DFT code, B3LYP DFPT Γ-point phonons with their ground state (16 atoms, 3×3×3 k-mesh): 19 min on 32 vCPUs (AMD EPYC).", "Our DFT code, r²SCAN DFPT Γ-point phonons with their ground state, 2 runs (16 atoms): 20 s (3×3×3 k-mesh) and 48 s (36 k-points) on 16 vCPUs.", "Together these used 10 vCPU-hours."]}}